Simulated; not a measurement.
{"material": "amorphous Co₄₀Fe₄₀Y₂₀", "nominal_atomic_percent": {"Co": 40.0, "Fe": 40.0, "Y": 20.0}, "how_its_cells_were_made": "The learned potential PET-OMat-S 1.0 cooled 4 melts of about 100 atoms (starting temperature 1600 to 1700 K) at 12 to 13 K/ps, with its pressure corrected to DFT's, to 45% of their starting temperature, and then to 300 K in a few ps. VASP, in r²SCAN at one k-point, with collinear spin from a ferromagnetic start, then relaxed each glass's atoms and volume at 0 K. So fast a quench leaves more disorder than a real glass has, and the composition may really crystallise or unmix.", "cell": "Number 1 of 4. One cell's values scatter about the glass's.", "atoms_in_the_cell": {"Co": 40, "Fe": 40, "Y": 20}, "structure": {"method": "A learned potential's quench, relaxed in r²SCAN by VASP.", "cubic_cell_side_angstrom": 11.544, "positions_angstrom": {"Co": [[9.48, 5.47, 8.48], [0.3, 5.05, 4.44], [5.39, 3.09, 11.26], [6.7, 0.77, 8.36], [4.98, 6.73, 8.45], [9.68, 1.74, 4.51], [4.02, 3.78, 5.89], [8.98, 1.79, 0.31], [3.77, 4.8, 7.97], [6.25, 7.33, 6.37], [1.65, 4.81, 11.34], [1.31, 7.0, 10.15], [11.23, 1.77, 8.22], [5.18, 7.79, 3.98], [5.38, 5.46, 0.26], [2.45, 1.13, 8.6], [5.43, 10.4, 9.13], [9.5, 4.04, 4.57], [7.22, 2.42, 9.96], [1.76, 2.48, 0.8], [2.54, 11.14, 1.55], [5.27, 2.83, 8.2], [5.91, 4.87, 6.94], [1.14, 9.53, 2.63], [7.44, 8.93, 2.24], [7.9, 5.2, 3.24], [4.01, 6.58, 6.19], [10.33, 5.04, 2.43], [2.11, 10.27, 6.95], [11.36, 4.04, 8.05], [10.89, 8.48, 1.55], [10.21, 10.3, 9.2], [6.6, 8.43, 8.39], [11.08, 0.87, 10.63], [5.8, 4.71, 9.57], [0.22, 0.78, 4.45], [2.84, 8.36, 3.54], [3.89, 10.45, 11.3], [5.67, 4.37, 2.33], [10.5, 5.35, 6.32]], "Fe": [[9.87, 6.54, 4.32], [3.68, 5.84, 10.25], [5.89, 5.66, 4.62], [11.08, 5.11, 10.19], [4.34, 8.99, 7.67], [2.06, 0.71, 10.87], [11.21, 2.89, 5.98], [1.23, 4.59, 2.03], [0.06, 6.54, 8.09], [3.75, 9.07, 5.47], [9.17, 2.92, 2.4], [6.34, 6.7, 2.2], [2.55, 7.17, 8.01], [0.52, 6.92, 2.95], [7.87, 10.24, 8.95], [3.33, 3.22, 10.02], [1.88, 3.01, 5.15], [8.01, 5.57, 5.84], [6.88, 2.58, 1.48], [9.01, 7.12, 2.01], [7.61, 7.65, 4.25], [2.02, 10.7, 4.5], [11.43, 6.34, 0.67], [8.95, 0.83, 9.54], [4.03, 1.38, 0.55], [3.02, 10.5, 9.09], [1.64, 5.16, 6.45], [0.84, 2.83, 10.03], [1.73, 4.98, 9.02], [9.89, 3.04, 9.88], [11.02, 3.47, 0.62], [0.06, 2.97, 3.37], [1.2, 0.9, 6.47], [4.5, 1.04, 9.66], [3.47, 8.34, 9.95], [0.64, 11.29, 8.84], [3.58, 4.09, 0.95], [0.53, 8.89, 8.39], [2.1, 3.04, 7.51], [7.34, 6.14, 8.49]], "Y": [[3.27, 1.9, 3.16], [9.19, 8.04, 6.98], [9.84, 11.53, 6.73], [9.24, 10.33, 0.26], [0.99, 7.87, 5.61], [8.35, 3.14, 7.48], [8.23, 4.77, 0.07], [7.93, 0.3, 2.98], [6.2, 8.08, 11.1], [4.82, 10.19, 2.7], [1.0, 9.58, 11.18], [6.63, 2.86, 4.62], [6.65, 10.1, 5.94], [10.06, 9.49, 3.84], [3.2, 5.44, 3.8], [9.7, 7.65, 10.19], [3.04, 7.27, 1.1], [4.16, 0.68, 6.54], [11.43, 0.62, 1.83], [6.49, 0.13, 11.38]]}}, "density": {"method": "The volume that VASP's r²SCAN gave after the learned potential's quench.", "known_error": "Against 31 measured amorphous metals it was 3% high on average, and its root-mean-square error in a change was 9%.", "g_per_cm3": 6.87}}